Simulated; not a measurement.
{"formula": "LiBeSb", "space_group": "P6_3mc", "property": "spontaneous polarisation and its reversal", "method": {"name": "r²SCAN, by the Berry phase along a path from a relaxed non-polar structure, at 0 K", "program": "The DFT code, with our own scripts for that structure, the path, the branch and the barrier", "known_error": "In our tests on 22 ferroelectric phases, the polarisation at 0 K was typically 28% from the one measured at finite temperature and usually too high, by half or more in all five with barriers under 5 meV per atom. At worst it was 6.6 times the measured one in SrBi₂Ta₂O₉ and 3.5 times in Sn₂P₂S₆, or 1.9 and 2.3 times other published values, which we took up only after seeing those misses. No measurement tests the barrier or the field."}, "notes": ["The polarisation is the change from the reference, a non-polar structure halfway to the reversed crystal, on the one branch that the Berry phase follows over 6 points of a path from there to the crystal, which are interpolated and not relaxed. It is the charge that this route carries, and one that moves other atoms, or turns whole molecules, can give another size or the opposite sign.", "The reference was relaxed with its symmetry held, and is given with its own axes, origin and order of sites.", "The shifts of the crystal's sites run from the reference to the crystal, and are measured from the mean of the Sb atoms.", "The ideal field comes from the path's steepest slope of the energy against the polarisation, with the whole crystal turning over at once. Real crystals switch at far lower fields, by moving the walls between domains, if they don't break down first.", "Of two far references that were found, DFT was given only the one that a learned potential, PET-OMat, chose after relaxing each itself. No value here is the potential's.", "References were sought only in the crystal's primitive cell. An antipolar order that needs a larger cell wasn't tried, and could lie far lower, even below the crystal.", "The values leave out spin–orbit coupling.", "The remaining notes are on the crystal's structure and ground state.", "A real form can lie above another if it is made at high pressure or temperature. DFT can also misrank two forms, as r²SCAN puts rutile above anatase, and hcp Co above bcc.", "With spin–orbit coupling a gap in r²SCAN is usually too narrow, so it needn't be nearer the real one than the gap without."], "caution": "Some of these results are doubtful; see the notes after them.", "values": {"spontaneous_polarisation_μC_per_cm2": 55.9, "switching_barrier_upper_bound_meV_per_atom": 63.1, "polar_well_depth_upper_bound_meV_per_atom": 61.2, "ideal_switching_field_upper_bound_MV_per_cm": 25.0, "its_components_along_the_axes_μC_per_cm2": {"c": -55.9}, "quanta_between_branches_μC_per_cm2": {"c": 107}, "shifts_along_the_polarisation_Å": {"Li": 0.1, "Be": 0.79, "Sb": 0.0}, "reference_band_gap_eV": 1.24, "reference_energy_above_the_crystal_meV_per_atom": 61.2, "reference_structure": {"space_group": "P6_3/mmc", "cell": {"a": 4.102, "c": 8.118}, "sites": [["Li", "2a", 0, 0, 0], ["Be", "2c", "1/3", "2/3", 0.25], ["Sb", "2d", "1/3", "2/3", 0.75]]}}, "structure": {"cell": {"a": 4.162, "c": 6.768}, "sites": [["Li", "2a", 0, 0, 0], ["Be", "2b", "1/3", "2/3", 0.1484], ["Sb", "2b", "1/3", "2/3", 0.7649]], "relaxed_in": "r²SCAN", "starting_structure": "a measured one from the Crystallography Open Database"}, "ground_state": {"method": "r²SCAN", "program": "dft", "energy_above_hull_meV_per_atom": 15, "magnetic_order": "none"}, "notes_on_the_results": {"notes": ["The path has a hump, 66% of the way from the crystal to the reference. It may be far smaller or absent on a better path, and another route could be easier. Without the hump, the barrier would be the reference's own height.", "The path has a gap at every point that was calculated.", "The search went on to far references, which take a large shear, or a shift of over 1.2 Å for some atom or 0.56 Å as a root mean square. Their paths' values are printed only for comparison, since a real crystal may well not switch by so long a route.", "A far one, in space group Cccm, lies 519 meV per atom above the crystal. Its unrelaxed path's barrier is 519 meV per atom, and it carries 55.9 μC/cm².", "The remaining notes are on the crystal's structure and ground state.", "The crystal lies 15 meV per atom above another structure of this formula, one from the Materials Project in space group F-43m.", "Without spin–orbit coupling, a narrow gap in r²SCAN of a compound of Sb, Te, Hg or Tl can be too wide as well as too narrow."]}, "run_times": {"this_property": ["r²SCAN relaxation, 6 runs (6 atoms): from 4 s (108 k-points, 4 steps) to 6 s (96 k-points, 9 steps) on 4 vCPUs (AMD EPYC), summing to 29 s.", "r²SCAN single point with band energies, 9 runs (6 atoms): from 3 s (108 k-points, bands at 42 k-points) to 17 s (180 k-points, bands at 57 k-points) on 4 vCPUs, summing to 59 s.", "r²SCAN single point with Berry-phase polarisation, 9 runs (6 atoms, 847 k-points): 4 to 17 s each on 4 vCPUs, summing to 1.7 min.", "r²SCAN single point with Berry-phase polarisation, 6 runs (6 atoms, 847 k-points): 10 to 15 s each on 16 vCPUs (Intel Xeon), summing to 80 s.", "The learned potential PET-OMat, screening of polarisation-switching paths (6 atoms, 2 paths): 11 s on 4 vCPUs (AMD EPYC).", "r²SCAN single point (6 atoms, 320 k-points): 6 s on 4 vCPUs (AMD EPYC).", "Together these used 35 vCPU-minutes."]}}